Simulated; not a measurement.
{"formula": "RbAsTe2", "space_group": "P1", "property": "relaxed structure and formation energy", "method": {"name": "r²SCAN+rVV10", "program": "dft", "known_error": "On compounds with a large volume per atom in our tests, it missed measured formation enthalpies by 0.06 eV per atom and volumes by 1.7% on average. Its competing phases and elements may have used any of our builds. Put on one zero, their energies agreed within 0.13 meV per atom in nine of ten, but about one magnetic run in fifty ended in another state."}, "notes": ["A learned potential took the relaxation's first steps, and DFT finished it. No distortion of lower symmetry was looked for, except any that an order of spins or orbitals brings, so the crystal may be unstable against one.", "The values with spin–orbit coupling rest on a further run, with no atom moved. All the others leave it out.", "The hull is built from a list of measured and predicted phases of these elements, in the same method. Most of those were relaxed by a learned potential and then loosely by DFT, which in a few left the potential's cell as it was.", "A label such as Rb1 counts that element's sites, in the structure's order.", "The formation energy is relative to bcc Rb, grey As and trigonal Te.", "Our list of phases has no other structure of this formula, so none was compared.", "Without spin–orbit coupling, a narrow gap in r²SCAN+rVV10 of a compound of Sb, Te, Hg or Tl can be too wide as well as too narrow."], "caution": "Some of these results are doubtful; see the notes after them.", "structure": {"cell": {"a": 5.602, "b": 5.679, "c": 9.826, "alpha": 88.96, "beta": 72.77, "gamma": 90.28}, "sites": [["Rb", "1a", 0, 0, 0], ["Rb", "1a", 0.2231, 0.4802, 0.6339], ["As", "1a", 0.3564, 0.4863, 0.2373], ["As", "1a", 0.8676, 0.979, 0.3967], ["Te", "1a", 0.3683, 0.9434, 0.3152], ["Te", "1a", 0.5041, 0.5156, 0.9645], ["Te", "1a", 0.7187, 0.9641, 0.6696], ["Te", "1a", 0.8559, 0.4398, 0.3194]], "relaxed_in": "r²SCAN+rVV10", "before_relaxation": {"source": "a calculated one from the Alexandria database", "space_group": "P1", "cell": {"a": 5.661, "b": 5.678, "c": 9.996, "alpha": 85.81, "beta": 84.35, "gamma": 89.21}, "sites": [["Rb", "1a", 0, 0, 0], ["Rb", "1a", 0.2871, 0.4359, 0.6246], ["As", "1a", 0.457, 0.459, 0.227], ["As", "1a", 0.8301, 0.9316, 0.3972], ["Te", "1a", 0.3864, 0.9155, 0.309], ["Te", "1a", 0.5333, 0.5241, 0.9663], ["Te", "1a", 0.7546, 0.9025, 0.6584], ["Te", "1a", 0.8997, 0.4076, 0.316]]}}, "values": {"formation_energy_eV_per_atom": -0.487, "energy_above_hull_meV_per_atom": 66, "cohesive_energy_eV_per_atom": 2.71, "band_gap_eV": 0.58, "gap_is_direct": false, "least_direct_gap_eV": 0.6, "density_g_per_cm3": 4.62, "volume_Å3_per_atom": 37.31, "magnetic_order": "none", "formation_energy_with_spin_orbit_eV_per_atom": -0.484, "band_gap_with_spin_orbit_eV": 0.5, "least_direct_gap_with_spin_orbit_eV": 0.52, "dimensions_of_bonding": 3, "is_polar": true, "nearest_neighbours_Å": {"As–Te": 2.56, "Rb–As": 3.74}, "neighbours": {"Rb1 and Rb2": "1 As at 3.74 Å, 10 Te at 3.90 to 4.37 Å and 1 Rb at 4.35 Å [more As from 4.47 Å]", "As1 and As2": "5 Te (3 at 2.56 to 2.73 and 2 at 3.14 to 3.17 Å) and 1 Rb at 3.74 Å", "Te1 and Te4": "4 As (2 at 2.69 to 2.73 and 2 at 3.14 to 3.17 Å, the nearest two 93° apart) and 4 Rb at 3.94 to 4.33 Å", "Te2 and Te3": "1 As at 2.56 Å and 6 Rb at 3.90 to 4.37 Å"}, "lowest_mixture_of_other_formulas": [{"formula": "Rb2Te5", "space_group": "C2/m", "share_of_atoms": 0.438, "formation_energy_eV_per_atom": -0.642, "structure_is_from": "the Materials Project"}, {"formula": "Rb2Te3", "space_group": "Pnma", "share_of_atoms": 0.312, "formation_energy_eV_per_atom": -0.872, "structure_is_from": "the Materials Project"}, {"formula": "As", "share_of_atoms": 0.25}], "energy_above_that_mixture_meV_per_atom": 66}, "notes_on_the_results": {"notes": ["With a gap as narrow as this crystal's, r²SCAN+rVV10 can put the wrong valley lowest, as it does in Ge.", "The crystal's relaxation moved far from the starting structure.", "Through their 4 As, Te1 and Te4 each share edges with 4 Te, and corners with 8 Te (Te–As–Te 102 to 149°). Through their 1 As, Te2 and Te3 each share corners with 4 Te (Te–As–Te 102 to 108°). That count leaves out Rb.", "No moments survive from a start with parallel spins.", "The band gap is indirect, from a point near k = (−0.5, 0.45, 0.02) to a point near k = (0.48, −0.44, 0.1). At their nearest, the two edges' k-points lie 0.09 Å⁻¹ apart. The least direct gap lies at a point near k = (0.5, −0.45, 0). Here k is in the reciprocal axes of the conventional cell."]}, "run_times": {"relaxation_and_ground_state": ["The learned potential PET-MAD, first guess at the structure, which DFT may not use (8 atoms): 18 s on 4 vCPUs (AMD EPYC).", "r²SCAN+rVV10 single point (8 atoms, 32 k-points, spin-polarised): 21 s on 4 vCPUs (Intel Xeon 6975P-C).", "r²SCAN+rVV10 single point (8 atoms, 50 k-points): 9 s on 16 vCPUs (Intel Xeon).", "r²SCAN+rVV10 relaxation (8 atoms, 60 k-points, 14 steps): 41 s on 16 vCPUs (AMD EPYC).", "r²SCAN+rVV10 relaxation (8 atoms, 72 k-points, 12 steps): 6 s on one H100 GPU.", "r²SCAN+rVV10 relaxation (8 atoms, 140 k-points, 8 steps): 2.9 min on 4 vCPUs (Intel Xeon 6975P-C).", "r²SCAN+rVV10 single point with band energies (8 atoms, 72 k-points, bands at 251 k-points): 27 s on 16 vCPUs (AMD EPYC).", "r²SCAN+rVV10 single point with band energies, 3 runs (8 atoms, 72 k-points): from 23 s (bands at 75 k-points) to 40 s (bands at 99 k-points) on 4 vCPUs, summing to 1.7 min.", "r²SCAN+rVV10+SOC single point with band energies (8 atoms, 50 k-points, bands at 17 k-points): 15 s on 16 vCPUs (AMD EPYC).", "Together these used 45 vCPU-minutes and 6 s of an H100."]}}